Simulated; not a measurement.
{"film": "amorphous Ga₂O₃", "defect": "one N in place of an O", "series": "N atoms in place of O in amorphous Ga₂O₃, from site to site", "method": "Plane-wave PAW DFT in our DFT code, at the one k-point (¼, ¼, ¼) and at the film's own fixed lattice. r²SCAN found the structures, with the middle of a smooth cutoff at 330 eV in the searches and then at 540 eV. HSE06, DD-PBE0 and HISS are single points at those structures, at 510 eV. DD-PBE0 has 1/ε∞ = 0.307 of exact exchange, by the film's calculated ε∞, and HISS is a double range-separated hybrid. An even number of electrons was relaxed without spin, and then tested for a lower magnetic state in r²SCAN, but not in the hybrids. \"HSE06, relaxed\" is no single point, but has each structure converged again in HSE06. At each charge DFT relaxed starting structures about the site. Where a first round of those gave a form of the wanted sort, with an even number of electrons, a learned potential proposed more. The lowest form of that sort was taken, which needn't be the lowest in the cell. Where hops were searched, it then settled, step by step, into any lower minimum that it reaches with its charge kept, either over less than 0.2 eV or, if that minimum is no hop away, by a way no higher than its lowest hop. The film wasn't annealed about it. At −1 it's the ion N³⁻ at the chosen O's site, or within 2.5 Å of it. At 0 that N has one hole, and at +1 it's bonded to a neighbouring O, wherever the two then lie. A lone N with two holes, or one that is bonded to several O, wasn't searched. A single hole counts as trapped if two atoms have at least 0.45 of its spin in r²SCAN, by Hirshfeld's moments. r²SCAN tends to spread a hole, and to distort the film too little about it. It may find none where a hybrid would, and the hybrids' single points may bind one too weakly. That, or a missed form, would make the correlation energy U too low. A formation energy has the Fermi level at the same method's conduction edge, counts N from ½N₂ and O from ½O₂ at rest, and has Kumagai and Oba's correction for a charge's images. A level (q/q′) is the Fermi level at which those charges' lowest forms tie. Unless they say otherwise, levels are counted from the same method's conduction edge in the perfect cell, with its atoms at rest, so a positive one is in the band. The valence edge is that cell's highest filled level, and a level under it means that the holes would rather be in the band. Two charges' forms may lie at different places, and what is calculated from both then includes the energy of that move. The edges are from a 2×2×2 mesh through Γ. Electrons that spread over more than a quarter of the atoms are the band's, and give no value. Atoms' charges and spins, lengths and harmonic wavenumbers are r²SCAN's, the last with all but the defect's own atoms held. A free energy adds the ideal gases, those atoms' modes and an O₂'s spin states, less the chosen O's three modes for each O of the film that those atoms include or replace, and no other change in the film's vibrations or edges. To see whether the glass itself had relaxed, each of r²SCAN's forms was undone and relaxed, which can miss a gain. A form one hop away wasn't, and may include one. It's the end of a hop that was recorded, and others may end lower. In, Ga and Zn count as bonded to O, F or N within 2.65, 2.35 and 2.5 Å, and to Cl within 0.35 more. Two anions are bonded within 2.1 Å, or 2.3 with Cl. A metal's count of O leaves out an added O₂. Its bond to O is broken or made if it passes that length by 0.15 Å on both sides. Coordinates are in Å from the middle of the defect's anions, or from the O that has most of a lone hole, as are a form's distances to the chosen site and to other forms. The film's change leaves out any atom that is added or taken out, with its bonds.", "film's_making": "The film is modelled by 8 cubic, periodic and stoichiometric cells of 180 atoms, with no surface and no hydrogen of their own. A learned potential cooled each from a melt, at 10 K/ps from 1,900 to 700 K, at no pressure. r²SCAN relaxed the cells to zero pressure, though a cube keeps a shear stress of about 1 GPa, and aged them: it put a vacancy (neutral, and +2) or a proton at each O, or a hydride beside each metal atom, relaxed, undid that and relaxed again, and kept any form that was over 0.04 eV lower with no O–O or metal–metal bond. A wider search can still find lower ones. A sputtered or ALD film isn't made so, and its structure may differ.", "known_errors": "At 30 sites of ten such defects in three compositions, r²SCAN's search was repeated with up to twice the starts and other random shakes. Of their 55 forms, 51 kept their energy within 0.05 eV. The other four differed by 0.3 to 0.5 eV (20 to 35% of r²SCAN's mean gap), two each way, so a search can miss a lower form. In cells four times as large, relaxed again in r²SCAN at the lower cutoff and with no new search, 55 formation energies moved by 0.13 eV, and 39 levels by 0.12 (root mean squares; both about 9% of that gap). Those of charged added O, of two holes and of two trapped electrons moved by up to 0.5. At the same structures, 16 r²SCAN levels differed in VASP by 0.04 eV, and 47 formation energies by 0.08 (root mean squares; 3 and 6% of that gap). From each method's conduction edge, 27 two-electron levels of added O, and of N, F or Cl in an O's place, lay on average 0.60 eV higher in r²SCAN than in the RPA with G₀W₀'s edge, and 0.42 higher in HSE06 (20 and 14% of G₀W₀'s gap). DD-PBE0's and HISS's differed from the RPA's by 2 and 4% of it (root mean squares).", "lab_check": "No energy or level of this defect in an amorphous film was compared with a measurement, so those and their trends with composition are unchecked. In crystals, the enthalpies of making Zn₃N₂, GaN and InN from their metals' oxides and N₂, with O₂ given off, were compared with measured ones, at 298 K and with r²SCAN's harmonic modes. HSE06's were 8% too low (0.39 eV for each N; a root mean square), which misses our bar of 0.2 eV, DD-PBE0's 8%, r²SCAN's 6% and HISS's 3%. HSE06's changes between metals were off by 22% of the measured changes, within our bar of 50%. In crystalline ZnO, the (0/−1) level's depth under the conduction edge was compared with a measured optical threshold. HSE06's was 45% too shallow (0.95 eV), which misses our bar of 0.3 eV, r²SCAN's 72%, DD-PBE0's 30% and HISS's 27%, though a threshold can overstate a level's depth. There HSE06 puts most of the neutral form's hole on N, as is observed. The level's change between oxides is unchecked. HSE06's gap of amorphous InGaZnO₄ is 21% under measured ones, and DD-PBE0's and HISS's are 8 to 9% over.", "cell": {"atoms": "Ga72 O108", "side_Å": 12.82, "film's_density_g/cm³": 5.26}, "site": "cell 4, site 104 (Ga3), an O that was chosen at random, apart from its cell's others", "that_O_in_the_perfect_film": {"its_metals_(and_how_many_O_each_has)": "Ga at 1.84 Å (4 O), Ga at 1.84 Å (5 O), Ga at 1.91 Å (5 O)", "Bader_charge_e": -1.31, "electron's_potential_energy_over_the_mean_at_O_eV": -0.7, "atoms_within_3.5_Å_of_it_xyz": "O 0.00 0.00 0.00; Ga 1.08 -0.87 -1.21; Ga 0.32 1.81 0.19; Ga -1.23 -1.01 1.05; O -2.74 -0.39 0.06; O 2.23 -0.66 1.54; O 0.72 1.39 2.38; O -0.05 2.38 -1.66; O -0.86 -2.77 0.48; O -1.41 -1.43 -2.24; O 1.05 0.02 -2.85; O -0.27 -1.43 2.69; O 2.16 2.22 0.18; O 0.85 -2.65 -1.43; O 2.93 -0.60 -1.06; O -0.78 3.02 1.00; Ga 1.13 -0.25 3.16; Ga -2.83 -0.18 -1.88; Ga 3.10 0.92 1.19"}, "cell's_gap_eV": {"r²SCAN": 2.46, "HSE06": 3.62, "DD-PBE0": 4.93, "HISS": 4.68, "HSE06, relaxed": 3.64}, "calculated_static_permittivity_in_the_correction": 11.1, "charges": [{"charge": "+1", "starting_structures": "33", "it_is": "N bonded to an O", "bonds": ["O–N at 1.535 Å"], "its_anions": [{"atom": "O", "its_metals_(and_how_many_O_each_has)": "Ga at 1.97 Å (4 O), Ga at 2.27 Å (4 O), Ga at 2.29 Å (5 O)", "Bader_charge_e": -0.88}, {"atom": "N", "its_metals_(and_how_many_O_each_has)": "Ga at 1.92 Å (3 O), Ga at 1.97 Å (3 O), Ga at 2.05 Å (4 O)", "Bader_charge_e": -0.92}], "from_the_chosen_site_Å": 1.43, "film's_change": {"furthest_move": "O by 0.58 Å", "move_over_0.5_Å": "1 O"}, "atoms_within_3.5_Å_xyz": "O 0.61 -0.17 0.43; N -0.61 0.17 -0.43; Ga -0.10 -0.63 -2.09; Ga -0.80 2.11 -0.62; Ga 1.90 1.33 0.39; Ga -2.32 -0.69 0.33; O -0.37 1.79 1.77; Ga -0.18 0.15 2.55; O 1.79 -0.40 -1.91; O -1.47 -1.09 2.02; Ga 1.75 -2.12 0.20; O 1.01 2.61 -0.61; O -2.02 -2.45 -0.25; O 0.63 -2.91 1.39; O -0.27 -2.44 -2.18", "its_own_atoms'_wavenumbers_cm⁻¹": [739, 688, 630, 458, 405, 364], "formation_energy_eV": {"r²SCAN": 6.41, "HSE06": 6.66, "DD-PBE0": 7.29, "HISS": 7.39, "HSE06, relaxed": 6.66}, "of_which_the_images'_correction_in_r²SCAN_eV": 0.14, "to_add_for_a_free_energy_eV": {"against": "1 bar of N₂ and 0.2 bar of O₂", "100 °C": -0.06}}, {"charge": "0", "starting_structures": "6", "its_anions": [{"atom": "N", "its_metals_(and_how_many_O_each_has)": "Ga at 1.88 Å (3 O), Ga at 1.89 Å (3 O), Ga at 1.92 Å (4 O)", "Bader_charge_e": -1.17, "spin": 0.75}], "atoms_with_at_least_0.1_of_the_hole's_spin": [{"atom": "N", "its_metals_(and_how_many_O_each_has)": "Ga at 1.88 Å (3 O), Ga at 1.89 Å (3 O), Ga at 1.92 Å (4 O)", "Bader_charge_e": -1.17, "spin": 0.75, "is_the_defect's_own_atom": true}], "from_the_chosen_site_Å": 0.08, "film's_change": {"furthest_move": "O by 0.11 Å"}, "atoms_within_3.5_Å_xyz": "N 0.00 0.00 0.00; Ga 0.28 1.86 0.04; Ga 1.05 -0.89 -1.29; Ga -1.28 -1.02 1.01; O 2.13 -0.65 1.41; O -2.81 -0.43 -0.02; O 0.75 1.41 2.38; O -0.10 2.38 -1.79; O -0.95 -2.80 0.43; O -1.41 -1.40 -2.26; O -0.30 -1.45 2.65; O 2.12 2.26 0.10; O 1.03 0.00 -2.94; O 0.82 -2.68 -1.49; O 2.91 -0.65 -1.17; O -0.79 3.04 0.92; Ga 1.08 -0.25 3.11; Ga 3.02 0.95 1.13; Ga -2.89 -0.19 -1.96", "formation_energy_eV": {"r²SCAN": 4.16, "HSE06": 4.26, "DD-PBE0": 4.26, "HISS": 4.32, "HSE06, relaxed": 4.25}}, {"charge": "−1", "starting_structures": "20", "it_is": "a nitride ion", "its_anions": [{"atom": "N", "its_metals_(and_how_many_O_each_has)": "Ga at 1.81 Å (3 O), Ga at 1.82 Å (3 O), Ga at 1.83 Å (4 O)", "Bader_charge_e": -1.61}], "from_the_chosen_site_Å": 0.16, "film's_change": {"furthest_move": "O by 0.32 Å", "bonds_made": "1 Ga–O"}, "atoms_within_3.5_Å_xyz": "N 0.00 0.00 0.00; Ga 0.40 1.76 0.07; Ga 1.17 -0.89 -1.07; Ga -1.07 -1.01 1.09; O -2.79 -0.68 0.04; O 2.38 -0.71 1.60; O 0.10 2.42 -1.73; O -0.84 -2.83 0.55; O 1.21 -0.09 -2.80; O -1.38 -1.55 -2.31; O 1.03 1.38 2.59; O 0.95 -2.70 -1.36; O 2.26 2.22 0.21; O -0.08 -1.54 2.78; O -0.56 2.99 1.03; Ga -2.72 -0.28 -1.83; O 3.06 -0.73 -1.04; Ga 1.28 -0.32 3.24", "its_own_atoms'_wavenumbers_cm⁻¹": [850, 756, 271], "highest_filled_Kohn–Sham_level,_where_it's_over_the_valence_edge_and_lies_at_the_defect,_from_the_conduction_edge_eV": {"r²SCAN": -1.34, "HSE06": -2.34, "DD-PBE0": -3.58, "HISS": -3.26, "HSE06, relaxed": -2.35}, "formation_energy_eV": {"r²SCAN": 2.98, "HSE06": 2.68, "DD-PBE0": 2.16, "HISS": 2.35, "HSE06, relaxed": 2.66}, "of_which_the_images'_correction_in_r²SCAN_eV": 0.14, "to_add_for_a_free_energy_eV": {"against": "1 bar of N₂ and 0.2 bar of O₂", "100 °C": -0.06}}], "between_the_charges'_forms_in_r²SCAN_Å": {"+1 and 0": 1.4, "+1 and −1": 1.6, "0 and −1": 0.2}, "levels_from_the_conduction_edge_eV": {"(+1/−1)": {"r²SCAN": -1.72, "HSE06": -1.99, "DD-PBE0": -2.57, "HISS": -2.52, "HSE06, relaxed": -2.0}, "(+1/0)": {"r²SCAN": -2.25, "HSE06": -2.4, "DD-PBE0": -3.03, "HISS": -3.07, "HSE06, relaxed": -2.41}, "(0/−1)": {"r²SCAN": -1.18, "HSE06": -1.57, "DD-PBE0": -2.1, "HISS": -1.96, "HSE06, relaxed": -1.59}}, "those_levels_over_the_valence_edge_eV": {"(+1/−1)": {"r²SCAN": 0.74, "HSE06": 1.64, "DD-PBE0": 2.36, "HISS": 2.16, "HSE06, relaxed": 1.64}, "(+1/0)": {"r²SCAN": 0.2, "HSE06": 1.22, "DD-PBE0": 1.9, "HISS": 1.61, "HSE06, relaxed": 1.23}, "(0/−1)": {"r²SCAN": 1.28, "HSE06": 2.05, "DD-PBE0": 2.82, "HISS": 2.72, "HSE06, relaxed": 2.05}}, "correlation_energy_U,_the_second_electron's_level_less_the_first's_eV": {"r²SCAN": 1.07, "HSE06": 0.83, "DD-PBE0": 0.93, "HISS": 1.11, "HSE06, relaxed": 0.81}, "stablest_of_these_charges_at_the_conduction_edge,_before_any_hop": {"r²SCAN": "−1", "HSE06": "−1", "DD-PBE0": "−1", "HISS": "−1", "HSE06, relaxed": "−1"}, "those_methods_agree_on_it": true, "note_on_the_runs": "A run of rough relaxations has up to four, with the time of all and the steps of the longest.", "run_times": ["rough r²SCAN relaxations of a search, in our DFT code, 24 runs (180 atoms): 77 to 1,158 s each on 4 vCPUs (AMD EPYC, Intel Xeon).", "relaxations with a learned potential, and not DFT, 2 runs (180 atoms): 7 to 8 s each on one shared H100.", "r²SCAN relaxation and single point, in our DFT code, 3 runs (180 atoms): 252 to 340 s each on 8 vCPUs (AMD EPYC).", "single points in HSE06, DD-PBE0, HISS, with the search for lower states, in our DFT code, 3 runs (180 atoms): 41 to 88 s each on one H100.", "HSE06 relaxation and single point, in our DFT code, 3 runs (180 atoms): 22 to 37 s each on one H100.", "r²SCAN force constants by finite differences, in our DFT code, 3 runs (180 atoms): 291 to 343 s each on 8 vCPUs (AMD EPYC).", "the molecule N₂ in each method, with its modes, in our DFT code (2 atoms): 323 s on 8 vCPUs (Intel Xeon).", "the molecule O₂ in each method, in our DFT code (2 atoms): 46 s on one H200.", "rough r²SCAN relaxations of a search, in our DFT code (180 atoms): 8 s on one H200.", "r²SCAN relaxation and single point, in our DFT code (180 atoms): 11 s on one H200.", "single points in HSE06, DD-PBE0, HISS, with the search for lower states, in our DFT code (180 atoms): 58 s on one H200.", "HSE06 relaxation and single point, in our DFT code (180 atoms): 18 s on one H200.", "single points in r²SCAN, HSE06, DD-PBE0, HISS, with the search for lower states, in our DFT code (180 atoms): 122 s on one H200.", "single points in HSE06, with the search for lower states, in our DFT code (180 atoms): 39 s on one H200."]}